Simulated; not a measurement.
{"formula": "TiTa2O6", "space_group": "P4_2/mnm", "property": "band gap and magnetic moments under pressure", "method": {"name": "r²SCAN+U (U = 1.4 eV on Ti), from cells of slightly less and more volume with the shape and atoms relaxed, at 0 K", "program": "dft", "known_error": "In our tests of r²SCAN on nine mostly stiff crystals without moments, the gap's dE/d ln V was on average 1.0 eV from the measured one and its dE/dP 7 meV per GPa, though a soft crystal's error per GPa can be many times that, and those tests say nothing of a magnet's slopes."}, "notes": ["The slopes leave out spin–orbit coupling, which can change them.", "The remaining notes are on the crystal's structure and ground state.", "r²SCAN+U can choose the wrong magnetic order, or give one to a crystal that really has none.", "A U can give moments to a compound with one d electron that really has none, as it does the metal SrVO₃, and VO₂, whose ions really pair."], "structure": {"cell": {"a": 4.814, "c": 9.144}, "sites": [["Ti", "2a", 0, 0, 0], ["Ta", "4e", 0, 0, 0.3292], ["O", "4f", 0.3139, 0.3139, 0], ["O", "8j", 0.2924, 0.2924, 0.3227]], "relaxed_in": "r²SCAN+U (U = 1.4 eV on Ti)", "starting_structure": "a calculated one from the Alexandria database"}, "values": {"gap_slope_with_pressure_meV_per_GPa": -8.3, "gap_slope_with_log_volume_eV": 1.66, "least_direct_gap_slope_with_log_volume_eV": 1.51, "log_moment_slope_with_log_volume": 0.74, "hydrostatic_bulk_modulus_GPa": 199}, "ground_state": {"method": "r²SCAN+U", "program": "dft", "energy_above_hull_meV_per_atom": 18, "band_gap_eV": 0.43, "band_gap_with_spin_orbit_eV": 0.43, "magnetic_order": "antiferromagnetic"}, "notes_on_the_results": {"notes": ["With 2% less and more volume (steps of 0.02 in ln V), and the shape and atoms relaxed, in the same magnetic order, the pressure changes by +4.17 and −3.80 GPa, which is a bulk modulus of 199 GPa. Each 1% of volume changes a by 0.35% and c by 0.30%.", "The r²SCAN+U gap changes by −34 meV when squeezed and by +32 meV when stretched, so dE/d ln V is 1.66 eV and dE/dP is −8.3 meV per GPa.", "The least direct gap changes by −29 meV when squeezed and by +31 meV when stretched, so its dE/d ln V is 1.51 eV and its dE/dP is −7.6 meV per GPa.", "The integral of the spin density's size, which is 0.21 μB per atom, changes by −1.58% when squeezed and by +1.39% when stretched, so d ln m/d ln V is 0.74."]}, "run_times": {"this_property": ["r²SCAN+U relaxation in a fixed cell, 6 runs (36 atoms, 90 k-points, spin-polarised): from 48 s (2 steps) to 1.8 min (5 steps) on 16 vCPUs (AMD EPYC), summing to 7.9 min.", "r²SCAN+U single point with band energies, 3 runs (36 atoms, 90 k-points, bands at 55 k-points, spin-polarised): 80 s to 1.7 min each on 16 vCPUs (AMD EPYC), summing to 4.4 min.", "Together these used 3.3 vCPU-hours."]}}